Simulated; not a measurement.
{"formula": "SrMgSF2", "space_group": "P4mm", "property": "Bader charges", "method": {"name": "r²SCAN, with Bader's analysis of the density", "program": "our DFT code", "known_error": "In our tests on over 100 crystals, our DFT code's and VASP's mean charges of an element differed by 0.01 e in the median, and by about 0.3 e at most, in perchlorates, where our DFT code's match a calculation with all the electrons."}, "notes": ["A Bader charge is not an oxidation state: in a salt it's usually smaller, and in an alloy it also counts how the atoms share the space.", "Our own script averages the atoms' charges, and gives any maximum of the density on a bond between two like atoms of a non-metal or metalloid to those atoms.", "The remaining notes are on the crystal's structure and ground state.", "The gap in r²SCAN is typically 20 to 30% too narrow, by our tests."], "structure": {"cell": {"a": 3.948, "c": 5.602}, "sites": [["Sr", "1a", 0, 0, 0], ["Mg", "1b", 0.5, 0.5, 0.4005], ["S", "1b", 0.5, 0.5, 0.8298], ["F", "2c", 0.5, 0, 0.3096]], "relaxed_in": "r²SCAN", "starting_structure": "a calculated one from the Alexandria database"}, "values": {"mean_charges_e": {"Sr": 1.59, "Mg": 1.77, "S": -1.54, "F": -0.91}, "mean_basin_volumes_Å3": {"Sr": 17.2, "Mg": 5.2, "S": 33.8, "F": 15.3}}, "ground_state": {"method": "r²SCAN", "program": "our DFT code", "energy_above_hull_meV_per_atom": 78, "magnetic_order": "none"}, "run_times": {"this_property": ["Our DFT code, r²SCAN single point with Bader charges (5 atoms, 490 k-points): 6 s on 4 vCPUs (AMD EPYC)."]}}